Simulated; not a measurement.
{"formula": "GaBF4", "space_group": "Pnma", "property": "dielectric response", "method": {"name": "r²SCAN perturbation theory, at 0 K", "program": "dft", "known_error": "In our tests against measurements, in r²SCAN, electronic permittivities of main-group and closed-shell compounds were typically 4% too high (65 crystals), and static ones under 20 were 4% off (85, mostly measured at room temperature)."}, "notes": ["The indices and the reflectance, at normal incidence, hold well below the gap and above the vibrations, and the polarisability is by Clausius and Mossotti's relation. A single permittivity is a mean over directions, and the single index and the reflectance follow from the mean electronic permittivity. The principal indices are listed lowest first, and the birefringence is their spread.", "Tensors have x along a and y in the plane of a and b, and a Born tensor is that of the atom at its site's listed position, with a row for each direction of the field. An element's sites are numbered in the structure's order.", "The listed frequencies are harmonic, at Γ and transverse, with each degenerate set given once. Stability away from Γ wasn't calculated.", "The remaining notes are on the crystal's structure and ground state.", "The gap of a halide in r²SCAN is typically 25 to 35% too narrow, by our tests."], "structure": {"cell": {"a": 8.698, "b": 5.434, "c": 7.098}, "sites": [["Ga", "4c", 0.1929, 0.25, 0.1842], ["B", "4c", 0.076, 0.25, 0.6778], ["F", "4c", 0.1923, 0.25, 0.5396], ["F", "4c", 0.4312, 0.25, 0.9039], ["F", "8d", 0.0943, 0.0388, 0.791]], "relaxed_in": "r²SCAN", "starting_structure": "a calculated one from the Alexandria database"}, "values": {"static_permittivity": 18.6, "electronic_permittivity": 2.39, "ionic_permittivity": 16.2, "refractive_index": 1.55, "principal_refractive_indices": [1.542, 1.548, 1.551], "birefringence": 0.009, "reflectance_below_the_gap": 0.046, "electronic_polarisability_Å3_per_formula_unit": 6.35, "static_permittivity_tensor": [[18.8, 0, 0], [0, 16.7, 0], [0, 0, 20.2]], "electronic_permittivity_tensor": [[2.4, 0, 0], [0, 2.4, 0], [0, 0, 2.38]], "born_charges_e": [{"site": "Ga", "mean": 1.76, "tensor": [[1.84, 0, 0.03], [0, 1.63, 0], [0.01, 0, 1.8]]}, {"site": "B", "mean": 2.52, "tensor": [[2.44, 0, 0.16], [0, 2.72, 0], [-0.07, 0, 2.39]]}, {"site": "F1", "mean": -1.07, "tensor": [[-0.89, 0, 0.39], [0, -0.8, 0], [0.37, 0, -1.52]]}, {"site": "F2", "mean": -0.99, "tensor": [[-1.4, 0, 0.41], [0, -0.73, 0], [0.36, 0, -0.84]]}, {"site": "F3", "mean": -1.11, "tensor": [[-1.0, 0.21, 0], [0.21, -1.41, 0.23], [0.04, 0.25, -0.92]]}], "infrared_active_frequencies_cm-1": [44, 45, 54, 61, 73, 75, 82, 83, 90, 104, 128, 342, 353, 358, 503, 508, 509, 518, 523, 761, 763, 997, 1004, 1017, 1071, 1147], "permittivity_that_each_adds": [1.13, 4.31, 3.18, 2.4, 1.77, 1.19, 1.41, 0.14, 0.01, 0.0, 0.15, 0.0, 0.01, 0.0, 0.01, 0.01, 0.0, 0.01, 0.0, 0.0, 0.0, 0.17, 0.14, 0.01, 0.12, 0.0], "other_optical_frequencies_cm-1": [30, 38, 39, 43, 46, 55, 58, 62, 64, 71, 72, 72, 81, 82, 84, 85, 87, 90, 91, 97, 101, 137, 342, 344, 346, 347, 349, 507, 508, 509, 515, 515, 516, 529, 763, 765, 1000, 1001, 1006, 1015, 1025, 1079, 1103], "highest_polar_longitudinal_frequency_cm-1": 1153}, "ground_state": {"method": "r²SCAN", "program": "dft", "energy_above_hull_meV_per_atom": 11, "magnetic_order": "none"}, "notes_on_the_results": {"notes": ["Of the 16.2 that the ions add to the mean permittivity, 4.31 comes from the vibration at 45 cm⁻¹ (kinetic energy 59% F and 38% Ga), 3.18 from that at 54 cm⁻¹ (62% F and 36% Ga) and 2.40 from that at 61 cm⁻¹ (61% Ga and 35% F). The lowest vibration that adds 0.1 or more is at 44 cm⁻¹ (78% F and 21% Ga), and adds 1.13. The polar vibrations' mean frequency, weighted by what each adds and taken over inverse squares, is 56 cm⁻¹.", "The lowest optical vibration's kinetic energy is 88% Ga and 11% F, and the highest one's 79% B and 21% F.", "The structure's symmetry forbids piezoelectricity."]}, "run_times": {"this_property": ["r²SCAN DFPT Γ-point phonons, permittivity and Born charges with their ground state (24 atoms, 36 k-points, further k-points of its own for the field's response): 47 s on 16 vCPUs (AMD EPYC)."]}}